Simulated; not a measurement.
{"series": "A free film of a compound in the phase monoclinic (P2₁/c) with (011) faces, 8 layers of cations thick, with its lattice free, bare", "what_changes": "the compound", "about": "These values are gathered from the members' own records, and the series may have further members that aren't given here. A pair of members is compared in the methods that have both. The methods disagree on it if two put it in opposite orders, each by more than any stated margin, and it's otherwise too close to tell if one is within that margin. Signs are counted likewise. A percentage is null where the mean size is within the margin. Agreement between methods doesn't show that they're right.", "quantities": [{"quantity": "the mean surface energy of its two faces, in J/m²", "methods_and_checks": ["Single points, in VASP unless another code is named, on r²SCAN+rVV10 structures that the learned potential PET-MAD searched, at 0 K with static nuclei. One-shot HSE06 is HSE06's energy and levels on r²SCAN+rVV10's orbitals, without self-consistency. r²SCAN+rVV10's bare surface energies, as means over Wulff shapes, against 17 measured on oxides, nearly all by calorimetry on powders: 28% off on average (our mark is 25%), and 7 are too large in size; the changes between them are 79% off (mark 50%), and 37 of 49 go the right way. This missed our marks. The measurements disagree too: monoclinic ZrO2 has 3.45 J/m² by its heat of solution (Radha et al., 2009), and 1.93 by that of adsorbing water (Drazin and Castro, 2015). r²SCAN+rVV10's shifts of the outer atoms, against 18 from diffraction on TiO2, Al2O3, MgO and ZnO: 64% off on average (our mark is 40%), and 12 are too large in size; 16 of 18 have the right sign. This missed our marks. A search with twice the effort, from another seed, found a lower form, by over 0.02 J/m², in 0 of 40 bare films that keep their phase. The largest gain was 0.00 J/m², or 0% of their mean surface energy. The records give the forms so found, but a film with no such start may have missed as much."], "members": [{"member": "HfO2", "r²SCAN+rVV10": 1.96, "r²SCAN": 1.727, "PBEsol": 1.612, "LDA": 1.809, "one-shot HSE06": 1.588, "HSE06": 1.583}, {"member": "ZrO2", "r²SCAN+rVV10": 1.778, "r²SCAN": 1.57, "PBEsol": 1.469, "LDA": 1.665, "one-shot HSE06": 1.468, "HSE06": 1.468}, {"member": "Hf0.5Zr0.5O2", "r²SCAN+rVV10": 1.865, "r²SCAN": 1.644, "PBEsol": 1.537, "LDA": 1.734, "one-shot HSE06": 1.524, "HSE06": 1.522}], "agreement": {"margin": 0.02, "all methods": {"on_each_member's_sign": {"agree": 3, "disagree": 0}, "on_each_pair's_order": {"agree": 3, "disagree": 0}}, "r²SCAN against r²SCAN+rVV10": {"on_each_member's_sign": {"agree": 3, "disagree": 0}, "on_each_pair's_order": {"agree": 3, "disagree": 0}, "mean_difference": -0.221, "mean_absolute_difference_as_percent_of_the_mean_size": 11.8, "mean_absolute_difference_in_changes_between_members_as_percent_of_their_mean_size": 13.7}, "PBEsol against r²SCAN+rVV10": {"on_each_member's_sign": {"agree": 3, "disagree": 0}, "on_each_pair's_order": {"agree": 3, "disagree": 0}, "mean_difference": -0.328, "mean_absolute_difference_as_percent_of_the_mean_size": 17.6, "mean_absolute_difference_in_changes_between_members_as_percent_of_their_mean_size": 21.4}, "LDA against r²SCAN+rVV10": {"on_each_member's_sign": {"agree": 3, "disagree": 0}, "on_each_pair's_order": {"agree": 3, "disagree": 0}, "mean_difference": -0.132, "mean_absolute_difference_as_percent_of_the_mean_size": 7.0, "mean_absolute_difference_in_changes_between_members_as_percent_of_their_mean_size": 20.9}, "one-shot HSE06 against r²SCAN+rVV10": {"on_each_member's_sign": {"agree": 3, "disagree": 0}, "on_each_pair's_order": {"agree": 3, "disagree": 0}, "mean_difference": -0.341, "mean_absolute_difference_as_percent_of_the_mean_size": 18.3, "mean_absolute_difference_in_changes_between_members_as_percent_of_their_mean_size": 34.1}, "HSE06 against r²SCAN+rVV10": {"on_each_member's_sign": {"agree": 3, "disagree": 0}, "on_each_pair's_order": {"agree": 3, "disagree": 0}, "mean_difference": -0.343, "mean_absolute_difference_as_percent_of_the_mean_size": 18.4, "mean_absolute_difference_in_changes_between_members_as_percent_of_their_mean_size": 36.8}}}, {"quantity": "the film's energy over the compound's usual crystal, in meV per cation", "methods_and_checks": ["Single points, in VASP unless another code is named, on r²SCAN+rVV10 structures that the learned potential PET-MAD searched, at 0 K with static nuclei. One-shot HSE06 is HSE06's energy and levels on r²SCAN+rVV10's orbitals, without self-consistency. r²SCAN+rVV10's bare surface energies, as means over Wulff shapes, against 17 measured on oxides, nearly all by calorimetry on powders: 28% off on average (our mark is 25%), and 7 are too large in size; the changes between them are 79% off (mark 50%), and 37 of 49 go the right way. This missed our marks. The measurements disagree too: monoclinic ZrO2 has 3.45 J/m² by its heat of solution (Radha et al., 2009), and 1.93 by that of adsorbing water (Drazin and Castro, 2015). r²SCAN+rVV10's shifts of the outer atoms, against 18 from diffraction on TiO2, Al2O3, MgO and ZnO: 64% off on average (our mark is 40%), and 12 are too large in size; 16 of 18 have the right sign. This missed our marks. A search with twice the effort, from another seed, found a lower form, by over 0.02 J/m², in 0 of 40 bare films that keep their phase. The largest gain was 0.00 J/m², or 0% of their mean surface energy. The records give the forms so found, but a film with no such start may have missed as much."], "members": [{"member": "HfO2", "r²SCAN+rVV10": 570.0, "r²SCAN": 502.3, "PBEsol": 468.8, "LDA": 526.2, "one-shot HSE06": 461.8, "HSE06": 460.4}, {"member": "ZrO2", "r²SCAN+rVV10": 526.1, "r²SCAN": 464.6, "PBEsol": 434.8, "LDA": 492.7, "one-shot HSE06": 434.4, "HSE06": 434.3}, {"member": "Hf0.5Zr0.5O2", "r²SCAN+rVV10": 546.9, "r²SCAN": 482.3, "PBEsol": 450.9, "LDA": 508.5, "one-shot HSE06": 447.0, "HSE06": 446.4}], "agreement": {"margin": 3.0, "all methods": {"on_each_member's_sign": {"agree": 3, "disagree": 0}, "on_each_pair's_order": {"agree": 3, "disagree": 0}}, "r²SCAN against r²SCAN+rVV10": {"on_each_member's_sign": {"agree": 3, "disagree": 0}, "on_each_pair's_order": {"agree": 3, "disagree": 0}, "mean_difference": -64.6, "mean_absolute_difference_as_percent_of_the_mean_size": 11.8, "mean_absolute_difference_in_changes_between_members_as_percent_of_their_mean_size": 14.1}, "PBEsol against r²SCAN+rVV10": {"on_each_member's_sign": {"agree": 3, "disagree": 0}, "on_each_pair's_order": {"agree": 3, "disagree": 0}, "mean_difference": -96.2, "mean_absolute_difference_as_percent_of_the_mean_size": 17.6, "mean_absolute_difference_in_changes_between_members_as_percent_of_their_mean_size": 22.6}, "LDA against r²SCAN+rVV10": {"on_each_member's_sign": {"agree": 3, "disagree": 0}, "on_each_pair's_order": {"agree": 3, "disagree": 0}, "mean_difference": -38.5, "mean_absolute_difference_as_percent_of_the_mean_size": 7.0, "mean_absolute_difference_in_changes_between_members_as_percent_of_their_mean_size": 23.7}, "one-shot HSE06 against r²SCAN+rVV10": {"on_each_member's_sign": {"agree": 3, "disagree": 0}, "on_each_pair's_order": {"agree": 3, "disagree": 0}, "mean_difference": -99.9, "mean_absolute_difference_as_percent_of_the_mean_size": 18.2, "mean_absolute_difference_in_changes_between_members_as_percent_of_their_mean_size": 37.6}, "HSE06 against r²SCAN+rVV10": {"on_each_member's_sign": {"agree": 3, "disagree": 0}, "on_each_pair's_order": {"agree": 3, "disagree": 0}, "mean_difference": -101.0, "mean_absolute_difference_as_percent_of_the_mean_size": 18.4, "mean_absolute_difference_in_changes_between_members_as_percent_of_their_mean_size": 40.5}}}, {"quantity": "the film's gap, in eV", "methods_and_checks": ["Single points, in VASP unless another code is named, on r²SCAN+rVV10 structures that the learned potential PET-MAD searched, at 0 K with static nuclei. One-shot HSE06 is HSE06's energy and levels on r²SCAN+rVV10's orbitals, without self-consistency. The crystals' ionisation energies in HSE06, one-shot or self-consistent, against 9 from photoemission on oxides and GaN: 7% off on average (our mark is 10%), and 3 are too large in size; the changes between them are 71% off (mark 50%), and 24 of 27 go the right way. This missed our marks. A search with twice the effort, from another seed, found a lower form, by over 0.02 J/m², in 0 of 40 bare films that keep their phase. The largest gain was 0.00 J/m², or 0% of their mean surface energy. The records give the forms so found, but a film with no such start may have missed as much. One-shot gaps are wider than self-consistent ones by 10% in TiO2, 32% in CeO2, and within 5% of them in our other compounds that had both."], "members": [{"member": "HfO2", "r²SCAN+rVV10": 4.53, "one-shot HSE06": 5.53, "HSE06": 5.4}, {"member": "ZrO2", "r²SCAN+rVV10": 4.28, "one-shot HSE06": 5.46, "HSE06": 5.37}, {"member": "Hf0.5Zr0.5O2", "r²SCAN+rVV10": 4.28, "one-shot HSE06": 5.47, "HSE06": 5.34}], "agreement": {"margin": 0.05, "all methods": {"on_each_member's_sign": {"agree": 3, "disagree": 0}, "on_each_pair's_order": {"agree": 1, "disagree": 0, "too_close_to_tell": 2}}, "one-shot HSE06 against r²SCAN+rVV10": {"on_each_member's_sign": {"agree": 3, "disagree": 0}, "on_each_pair's_order": {"agree": 2, "disagree": 0, "too_close_to_tell": 1}, "mean_difference": 1.12, "mean_absolute_difference_as_percent_of_the_mean_size": 25.7, "mean_absolute_difference_in_changes_between_members_as_percent_of_their_mean_size": 76.0}, "HSE06 against r²SCAN+rVV10": {"on_each_member's_sign": {"agree": 3, "disagree": 0}, "on_each_pair's_order": {"agree": 1, "disagree": 0, "too_close_to_tell": 2}, "mean_difference": 1.01, "mean_absolute_difference_as_percent_of_the_mean_size": 23.1, "mean_absolute_difference_in_changes_between_members_as_percent_of_their_mean_size": 88.0}}}, {"quantity": "the crystal's ionisation energy through the film's faces, as their mean, in eV", "methods_and_checks": ["Single points, in VASP unless another code is named, on r²SCAN+rVV10 structures that the learned potential PET-MAD searched, at 0 K with static nuclei. One-shot HSE06 is HSE06's energy and levels on r²SCAN+rVV10's orbitals, without self-consistency. The crystals' ionisation energies in HSE06, one-shot or self-consistent, against 9 from photoemission on oxides and GaN: 7% off on average (our mark is 10%), and 3 are too large in size; the changes between them are 71% off (mark 50%), and 24 of 27 go the right way. This missed our marks. A search with twice the effort, from another seed, found a lower form, by over 0.02 J/m², in 0 of 40 bare films that keep their phase. The largest gain was 0.00 J/m², or 0% of their mean surface energy. The records give the forms so found, but a film with no such start may have missed as much. One-shot gaps are wider than self-consistent ones by 10% in TiO2, 32% in CeO2, and within 5% of them in our other compounds that had both."], "members": [{"member": "HfO2", "r²SCAN+rVV10": 6.44, "one-shot HSE06": 7.18, "HSE06": 7.11}, {"member": "ZrO2", "r²SCAN+rVV10": 6.46, "one-shot HSE06": 7.18, "HSE06": 7.11}, {"member": "Hf0.5Zr0.5O2", "r²SCAN+rVV10": 6.43, "one-shot HSE06": 7.16, "HSE06": 7.09}], "agreement": {"margin": 0.05, "all methods": {"on_each_member's_sign": {"agree": 3, "disagree": 0}, "on_each_pair's_order": {"agree": 0, "disagree": 0, "too_close_to_tell": 3}}, "one-shot HSE06 against r²SCAN+rVV10": {"on_each_member's_sign": {"agree": 3, "disagree": 0}, "on_each_pair's_order": {"agree": 0, "disagree": 0, "too_close_to_tell": 3}, "mean_difference": 0.73, "mean_absolute_difference_as_percent_of_the_mean_size": 11.3, "mean_absolute_difference_in_changes_between_members_as_percent_of_their_mean_size": null}, "HSE06 against r²SCAN+rVV10": {"on_each_member's_sign": {"agree": 3, "disagree": 0}, "on_each_pair's_order": {"agree": 0, "disagree": 0, "too_close_to_tell": 3}, "mean_difference": 0.66, "mean_absolute_difference_as_percent_of_the_mean_size": 10.2, "mean_absolute_difference_in_changes_between_members_as_percent_of_their_mean_size": null}}}, {"quantity": "the mean strain of the free lattice, in per cent", "methods_and_checks": ["Single points, in VASP unless another code is named, on r²SCAN+rVV10 structures that the learned potential PET-MAD searched, at 0 K with static nuclei. One-shot HSE06 is HSE06's energy and levels on r²SCAN+rVV10's orbitals, without self-consistency. It hasn't been checked against measurements. A search with twice the effort, from another seed, found a lower form, by over 0.02 J/m², in 0 of 40 bare films that keep their phase. The largest gain was 0.00 J/m², or 0% of their mean surface energy. The records give the forms so found, but a film with no such start may have missed as much."], "members": [{"member": "HfO2", "r²SCAN+rVV10": -0.02}, {"member": "ZrO2", "r²SCAN+rVV10": -0.31}, {"member": "Hf0.5Zr0.5O2", "r²SCAN+rVV10": -0.14}]}]}